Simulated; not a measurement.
{"formula": "ZnGa2Se4", "space_group": "I-4", "property": "point defect", "of": {"defect": "N on Se's site"}, "method": {"name": "r²SCAN supercell at one k-point, searched from several starting structures in PBEsol, corrected for its size, and set against HSE06's band edges", "program": "VASP 6.6.1, with our DFT code for the band edges and the permittivity, and pydefect 0.10.1 for the correction", "known_error": "Twenty-four acceptors' levels were 0.26 eV from measured ones on average, and mostly too deep, and localised holes were up to 0.8 eV too deep; formation energies were 0.5 eV off for Schottky and Frenkel pairs, nearly all in halides, and a like calculation of neutral oxygen vacancies was 0.8 eV off."}, "notes": ["Charges from +3 to −1 were calculated, in a supercell of 56 atoms whose images lie 11.1 Å apart. There, at one mean-value k-point, away from Γ, VASP relaxed 15 defect structures with PBEsol, and then, with r²SCAN, the best at each charge that the defect held. A relaxation stops, often at its first step in the second functional, once it is predicted to gain under 4 meV more in the first or 8 meV in the second, and that gain is counted. One that runs out of steps may have up to 50 meV left. The size correction (after Kumagai and Oba) uses a static permittivity of 9.6 to 10.1 by axis.", "N₂ is taken as no richer than at 1000 K and 1 bar, and all else is at 0 K.", "The remaining notes are on the crystal's structure and ground state.", "The gap in r²SCAN is typically 20 to 30% too narrow, by our tests."], "caution": "Some of these results are doubtful; see the notes after them.", "structure": {"cell": {"a": 5.569, "c": 10.929}, "sites": [["Zn", "2a", 0, 0, 0], ["Ga", "2b", 0, 0, 0.5], ["Ga", "2c", 0, 0.5, 0.25], ["Se", "8g", 0.2362, 0.257, 0.6322]], "relaxed_in": "r²SCAN", "starting_structure": "a calculated one from the Materials Project"}, "values": {"host_band_gap_eV": 2.52, "stable_charges": [0, -1], "further_charges_may_be_stable": true, "transition_levels": [{"charges": "0/-1", "above_valence_band_eV": 0.85, "below_conduction_band_eV": 1.66, "kind": "hole localised at the defect"}], "formation_energy_with_fermi_level_at_valence_band_top_eV": {"+2": 3.29, "+1": 3.47, "0": 2.58, "-1": 3.44}, "formation_energy_with_fermi_level_in_mid_gap_eV": 2.18, "growth_for_these_energies": {"favours_the_defect": "most", "chemical_potentials_from_elements_at_0_K_eV": {"N": -1.03, "Se": -0.93}, "in_equilibrium_with": ["N₂ gas at 1000 K and 1 bar", "solid ZnSe from the Materials Project", "solid GaSe from the Materials Project"]}, "unpaired_electrons": {"0": 1, "-1": 0}, "capture_of_a_carrier": {"charge_before": 0, "captures": "electron", "zero_phonon_line_eV": 1.66, "relaxation_energy_eV": 0.4, "mean_phonon_energy_meV": 31, "huang_rhys_factor": 13.0, "classical_barrier_to_nonradiative_capture_eV": 1.0, "emission_peak_if_radiative_eV": 1.27, "emission_width_at_300_K_eV": 0.36}}, "ground_state": {"method": "r²SCAN", "program": "our DFT code", "energy_above_hull_meV_per_atom": 0, "magnetic_order": "none"}, "notes_on_the_results": {"notes": ["Aligned by the mean electrostatic potential, HSE06's valence-band top lies 0.28 eV below r²SCAN's, and its conduction-band bottom 0.21 eV above r²SCAN's, whose gap is 2.03 eV with the supercell's settings. Unless it is said below, a deep level stays put while those edges move, so its depth changes by that edge's shift.", "At the level (0/−1) the hole is localised on a single N (one with 2 Ga and 1 Zn neighbours). Its energy is taken from the orbital that it empties, in the distorted cell with that orbital filled, since r²SCAN would spread it out, and moves with the valence-band top from r²SCAN to HSE06. It isn't known whether the defect can turn positive, since no starting structure put a second hole into the first one's distortion.", "At a charge of −1, it has 2 Ga at 1.87 Å and 1 Zn at 1.94 Å, where Se had 2 Ga at 2.42 Å and 1 Zn at 2.47 Å, and lies 0.5 Å off the site. At a charge of 0 the defect has the localised hole. 64% of its orbital is on one N, with 9% on one Se nearby. The N's 2 bonds to Ga, of 1.87 Å, lengthen by 0.08 Å, and its bond to Zn, of 1.94 Å, lengthens by 0.06 Å.", "At a charge of 0 the defect can capture an electron from the conduction-band bottom, which frees 1.66 eV. The atoms then move, by 2.3 amu^½ Å in mass-weighted distance, and give 0.40 eV to phonons, so the emission peaks at 1.27 eV. Of that relaxation, 0.08 eV is the correction for the cell's size, mostly for the ions' polarisation beyond it. The motion and its forces are only those within the cell. By the forces that set off that motion, the phonons' mean energy is 31 meV, and so the Huang–Rhys factor is 13. That makes the band 0.26 eV wide at half its height in the cold, and 0.36 eV at 300 K. The two states' parabolas cross 1.0 eV up, which is the classical barrier to capture without light. Any error in HSE06's gap passes into these energies. Stiff modes rule the phonons' mean energy, so the Huang–Rhys factor is a lower bound. In our tests in GaN, this method's emission peaks were 0.15 to 0.9 eV too low.", "With the Fermi level at the valence-band top, the formation energy is 4.28 eV at a charge of +3. By these runs that charge is never stable, and in a larger cell the defect may not keep it.", "Only the nearest neighbours are listed, so longer bonds may be left out. HSE06 often makes so wide a gap too narrow, by a few tenths of an eV or, in the widest, by over 2 eV, so levels may lie further from one edge or both than is given, and one just inside the true gap may be missed. The edges' error also passes into the formation energies of charged states, and of those with a shallow or localised carrier."]}, "run_times": {"this_property": ["Our DFT code, r²SCAN single point (7 atoms, 4×4×4 k-mesh): 7 s on 4 vCPUs (AMD EPYC).", "Our DFT code, HSE06 single point with band energies (7 atoms, 4×4×4 k-mesh, bands at 2 k-points): 37 s on 16 vCPUs (AMD EPYC).", "Our DFT code, r²SCAN single point with band energies (7 atoms, 128 k-points, bands at 4 k-points): 13 s on 4 vCPUs (AMD EPYC).", "Our DFT code, r²SCAN DFPT Γ-point phonons, permittivity and Born charges with their ground state (7 atoms, 5×5×5 k-mesh, further k-points of its own for the field's response): 41 s on 16 vCPUs (AMD EPYC).", "pydefect, finite-size charge corrections, 23 runs: 2 to 5 s each on 4 vCPUs, summing to 59 s.", "Its runs, timed or not, include those on the perfect crystal, and any on an element, but not those behind its hull of competing phases."]}}